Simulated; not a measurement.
{"formula": "CaFe2O(BO3)2", "space_group": "R32", "property": "magnetocrystalline anisotropy and orbital moments", "method": {"name": "r²SCAN with spin–orbit coupling, in the projected form, by second variation, without the spins' canting", "program": "dft", "known_error": "On insulators with first-row d³ or high-spin d⁵ ions in our tests, it missed the measured anisotropy by up to 0.35 meV per magnetic atom. On eight of those in the DFT code, second variation missed by up to 0.13 meV, which was half of that crystal's measured value, and gave the wrong sign for one with a tiny anisotropy. r²SCAN has no unique form for spins that can tilt. On 60 random magnets with small cells, in the DFT code but with older PAW data and coarser k-meshes, the spin–orbit part in its multicollinear form, which we trust less, differed from the projected form's by a median of 21%, and had the other sign for 6."}, "notes": ["These values belong to the calculated collinear order, which may well not be the real one, and another order would have others.", "The anisotropy is for 0 K, and includes the dipolar energy. We haven't tested the orbital moments against measurements.", "An element's sites are numbered as they come in the structure.", "The remaining notes are on the crystal's structure and ground state.", "In our tests on oxides, the gap in r²SCAN with a U missed measured ones by 0.5 eV on average, and was about as often too wide as too narrow.", "r²SCAN+U can choose the wrong magnetic order, or give one to a crystal that really has none."], "values": {"anisotropy_constant_MJ_per_m3": -0.4, "anisotropy_energy_meV_per_magnetic_atom": -0.21, "easy_plane_at_right_angles_to": "[0.08 0.16 1]", "direction_is_clear_of_the_known_error": false, "orbital_moments_μB": {"spins along [0.08 0.16 1]": {"Fe": 0.012}, "spins along a": {"Fe": 0.016}}}, "structure": {"cell": {"a": 4.927, "c": 24.367}, "sites": [["Ca", "3a", 0, 0, 0], ["Fe", "6c", 0, 0, 0.4271], ["B", "6c", 0, 0, 0.2702], ["O", "3b", 0, 0, 0.5], ["O", "18f", 0.0145, 0.7289, 0.2716]], "relaxed_in": "r²SCAN+U (U = 2.5 eV on Fe)", "starting_structure": "a calculated one from the Alexandria database"}, "ground_state": {"method": "r²SCAN+U", "program": "dft", "energy_above_hull_meV_per_atom": 73, "magnetic_order": "antiferromagnetic"}, "notes_on_the_results": {"notes": ["In the calculated order, spins are opposed in all of the Fe–Fe pairs at 3.55 Å and in 2/3 at 4.93 Å. The real crystal's pattern can be another.", "Spin–orbit coupling is added to the collinear state by second variation. In r²SCAN the spin moments within atomic spheres are Fe ±3.56, O2 ±0.10 μB. This calculation leaves out the U, so its moments and gap differ from the ground state's. Without spin–orbit coupling, and on a rough k-mesh, the gap is about 2.6 eV.", "The spins come out lying in the plane at right angles to [0.08 0.16 1]. Along [0.08 0.16 1] they cost 0.212 meV per magnetic atom more, so K = −0.398 MJ/m³. In our tests on insulators semilocal functionals have missed by as much as this K, so which direction is easiest is in some doubt. The order has less symmetry than the crystal, and this is for the domain whose spins are reversed by the shortest step along [110] and kept by that along a.", "In meV per magnetic atom, the energy along a less that along [0.08 0.16 1] is made of −0.166 from spin–orbit coupling in second variation and −0.046 from the dipolar fields between the atoms (without a sample's shape). Half the change in each element's spin–orbit energy is Ca −0.001, Fe −0.132, B +0.000, O −0.029. That splits what two elements cause together equally between them, and would add up to the first part if second order were exact.", "Orbital moments are means over a site's atoms, projected on orthogonalised (Löwdin) atomic orbitals, in second variation, and positive where parallel to the atom's spin.", "The dipolar part is summed over the spin density of the run without spin–orbit coupling. It leaves out each atom's field on itself, taking an atom to be all the points that lie nearest to it. With touching spheres as the atoms, it would be −0.065 meV per magnetic atom, in place of −0.046.", "In its projected form, r²SCAN sees the spin density only along the direction that is being tested, so a tilt of the spins away from that direction has no exchange field. Symmetry lets the spins cant when they lie along some of these directions. The projected form leaves out the energy of that canting, which can exceed the whole anisotropy, and reverse its sign. Second variation in the multicollinear form, which includes canting but can also give an ion a false anisotropy, above all one of spin ½, would make the whole energy along a less that along [0.08 0.16 1] −0.222 meV per magnetic atom, in place of −0.212.", "The finest k-mesh has 288 points, with a smearing of 0.05 eV. The directions are compared by their free energies at that smearing. The PAW data and the cutoff, of 594 eV, are the defaults of the DFT code."]}, "run_times": {"this_property": ["r²SCAN single point (24 atoms, 36 k-points, spin-polarised): 42 s on 4 vCPUs (Intel Xeon).", "NumPy and SciPy, dipolar sum over the spin density: 26 s on 4 vCPUs (Intel Xeon).", "r²SCAN single point with force-theorem magnetic anisotropy, continued from the converged state, 3 runs (24 atoms, 36 k-points, spin-polarised): from 1.9 min to 6.5 min (288-point k-mesh for the non-self-consistent bands) on 4 vCPUs (Intel Xeon), summing to 14 min.", "Together these used 63 vCPU-minutes."]}}